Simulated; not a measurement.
{"formula": "AgMg2InSe4", "space_group": "I-42m", "property": "vacancy", "of": {"defect": "In vacancy", "charge": 0}, "method": {"name": "r²SCAN+rVV10 supercell, relaxed in a fixed cell", "program": "dft", "known_error": "In 25 pure metals the vacancy's energy was 0.3 eV from the measured one on average and up to 1.1 eV off, and five vacancies other than O's in compounds with a gap were 0.2 to 1.1 eV too low; no alloy or metallic compound was checked, and of magnetic compounds only two oxides, whose O vacancies were 0.3 and 0.9 eV too high."}, "notes": ["It is in a supercell of 64 atoms that repeats every 12.1 Å.", "In the compound the chemical potential of In is at most its element's, and wherever it is lower, the vacancy costs less by as much.", "Only the neutral defect was calculated, though in a crystal with a gap a charged one may cost less.", "The remaining notes are on the crystal's structure and ground state.", "r²SCAN+rVV10 puts Cu's and Ag's filled d levels too high, so such a compound's gap is typically 0.6 to 1.1 eV too narrow, and can close."], "structure": {"cell": {"a": 6.051, "c": 11.708}, "sites": [["Ag", "2a", 0, 0, 0], ["Mg", "4d", 0, 0.5, 0.25], ["In", "2b", 0, 0, 0.5], ["Se", "8i", 0.2457, 0.2457, 0.371]], "relaxed_in": "r²SCAN+rVV10", "starting_structure": "a calculated one from the Alexandria database"}, "values": {"formation_energy_with_its_atom_put_in_its_element_eV": 4.58, "the_same_with_no_atom_moved_eV": 5.24, "element_as": "fcc In (space group Fm-3m)", "change_of_net_moment_muB": 1.0}, "ground_state": {"method": "r²SCAN+rVV10", "program": "dft", "energy_above_hull_meV_per_atom": 17, "magnetic_order": "none"}, "notes_on_the_results": {"notes": ["Relaxing moves the nearest atoms: 4 Se by 0.24 to 0.63 Å inwards. The distances that shorten by 0.4 Å or more, to under 3.6 Å, are 1 Se–Se from 4.20 to 2.42 Å and 1 Se–Se from 4.20 to 3.51 Å.", "The crystal's gap in r²SCAN+rVV10 is 1.69 eV, and the vacancy leaves 1.0 empty states in it, about 0.6 eV above the valence band.", "A learned potential (PET-OMat) gave DFT its first guess. It also pushed the atoms around this vacancy to look for other minima, and the lowest that it reached in that way led DFT to the form that counts. Such a search can miss a still lower one. Three further starting structures for DFT had a new bond between two of the vacancy's anions, or one anion moved into the empty site. Those gave no clearly lower form. Also relaxed: the same site from its first guess, 0.54 eV higher (its largest move is Se's 0.54 Å and its shortest new contact is Se–Se at 3.12 Å); the same site from a starting structure with an anion in the empty site, 0.68 eV higher (its largest move is Se's 1.47 Å, its shortest new contact is Se–Se at 2.42 Å and its highest filled level lies about 0.4 eV above the valence band); the same site from a starting structure with bonded anions, 0.86 eV higher (its largest move is Se's 0.89 Å, its shortest new contact is Se–Se at 2.46 Å and its highest filled level lies about 0.3 eV above the valence band)."]}, "run_times": {"this_property": ["The learned potential PET-OMat, relaxations of a supercell with a vacancy (63 atoms, 1 defect position): 39 s on 16 vCPUs (AMD EPYC).", "r²SCAN+rVV10 relaxation in a fixed cell, 13 runs (9 k-points): from 35 s (63 atoms, 5 steps) to 3.5 min (63 atoms, spin-polarised, 7 steps) on 16 vCPUs, summing to 19 min.", "r²SCAN+rVV10 single point, 14 runs (63 atoms, spin-polarised): from 28 s to 1.9 min (both of those: 9 k-points) on 16 vCPUs, summing to 17 min.", "r²SCAN+rVV10 single point, 2 runs (8 atoms): 10 s (128 k-points) and 13 s (72 k-points) on 4 vCPUs (Intel Xeon).", "Together these used 9.8 vCPU-hours.", "Its runs, timed or not, include those on the perfect crystal, but not any shared ones behind its element's energy."]}}